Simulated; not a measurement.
{"step": "C2H5* → CH3* + CH2*", "face": "RhAl(110)", "about": "Part of a network of reactions for the thermal atomic layer deposition of RhAl on itself. The slab was cut from the crystal at rev-vdW-DF2's lattice (a = 2.990 Å), and is 6.4 Å thick, with its lowest 50% of atoms held and Al and Rh outermost. In rev-vdW-DF2 it had the lowest surface energy of 8 endings of 5 low-index faces that aren't polar, each in its smallest cell, at chemical potentials midway between those of the film's equilibria with its two neighbouring solids. In rev-vdW-DF2's tests of this slab with Cl, CO and an adatom, a finer k-mesh than the energies' moved an energy of adsorption by up to 0.04 eV (2.3%), a wider cell (where the site was the same) by 0.009 eV (0.5%), and more held layers by 0.06 eV (3.7%), where the percentages are of those energies' mean size.", "method": "Plane-wave PAW DFT in our DFT code. rev-vdW-DF2 made the structures and vibrations, from starts that learned potentials proposed, and r²SCAN+rVV10, optB88-vdW and RPBE are single points on those structures. optB88-vdW is close kin to rev-vdW-DF2, so their agreement shows little, and RPBE has no dispersion, so it binds large fragments too weakly. A star marks what is adsorbed. Each fragment is alone in its cell on a clean face, where a film that grows is crowded and rough. Energies are electronic, with no zero-point energy unless they say so. The slab is Al32Rh32, with its lowest 32 atoms held, in a cell of 1.01 nm² by 22.5 Å, with a dipole correction. Its k-mesh is 2×2 shifted for structures and 3×3 for energies, which are extrapolated from a Gaussian smearing of 0.2 eV. Each energy had a search for lower electronic states. rev-vdW-DF2's also tested for a magnet, and the other methods have spin only where it found one. Wavenumbers are with the slab held still, so by the reduced mass the stretch of a bond to one of its atoms is too low, by up to about half where that atom is much the lighter. Reactants and products are each at their lowest found, and apart, from runs that aren't among those timed here. Atoms count as bonded within 1.22 times the sum of their covalent radii plus 0.1 Å, and hollows of different stacking aren't told apart.", "search": "The learned potential PET-MAD began 18 scans and 40 guesses with the bonds half made, and refined the lowest, which it also tried at 24 other places. Another learned potential climbed from 32 copies of the lowest tops. DFT tried 1 of the lowest paths, and a lower one may exist. Moves between sites and conformers are taken to be faster than the step. One calculator jumped between all these structures, which is the likely cause of any warning on its trajectory's energy.", "known_errors": ["Against 15 barriers of small molecules on Ru, Rh, Ir and NiAl, derived from measurements (three are those of functionals that match molecular beams, one of them RPBE), the mean absolute error was 0.41 eV (46% of the mean size) in rev-vdW-DF2, 0.50 (55%) in r²SCAN+rVV10, 0.35 (39%) in optB88-vdW and 0.16 (18%) in RPBE. On average rev-vdW-DF2 put the 7 from the gas 0.56 eV (77%) too low, the 5 splittings on the surface 0.29 eV (31%) too low and the 3 recombinations 0.28 eV (22%) too high. In rev-vdW-DF2, 29 differences between them of over 0.2 eV (0.87 on average) were 58% off, and 86% had the right sign. So rev-vdW-DF2 missed our pass mark (0.2 eV and 25%, with differences under 50% off and 85% right in sign). RPBE met it. Trends between faces are barely tested. No measured case had a halogen, a precursor or a large ligand, or was on Mo or a silicide.", "A random 162 steps were searched again on PET-MAD alone, about three times as hard and from another seed. In rev-vdW-DF2 its top was over 0.1 eV lower (about 14% of a typical barrier) in 24, and that much higher in 11. Only 10 of the lower ones were converged saddles that lead to the products, and those were at most 0.5 eV lower.", "As a test of the program alone, VASP made r²SCAN+rVV10 single points on the same structures for 1099 steps of smaller fragments without spin. Its barriers differed from our DFT code's by a mean 0.004 eV (0.6% of their mean size), and by at most 0.03."], "outcome": "The top is a saddle that was converged on DFT's forces, with a negative curvature along its mode. DFT relaxations from its two sides gave the structures before and after it. Those could stop at 0.05 eV/Å, so either may be a shelf and no true minimum.", "top_above_the_reactants_eV": {"rev-vdW-DF2": 1.31, "r²SCAN+rVV10": 1.28, "optB88-vdW": 1.41, "RPBE": 1.5, "range": "0.22 eV, 16% of their mean size (0.13 eV without RPBE)"}, "reaction_energy_eV": {"rev-vdW-DF2": 0.54, "r²SCAN+rVV10": 0.39, "optB88-vdW": 0.66, "RPBE": 0.8, "range": "0.41 eV, 69% of their mean size (0.27 eV without RPBE)", "signs": "agree"}, "rates": {"about": "By transition-state theory, at kT/h over the highest in free energy of the top and the two sides, with no tunnelling, diffusion or count of equivalent paths. Where two fragments meet, a constant is per site, and is to be multiplied by both coverages. The adsorbate's atoms vibrate harmonically on a rigid slab, with imaginary modes and those under 50 cm⁻¹ raised to that, which understates the entropy of what is loosely bound.", "°C": [200, 300, 400], "forward": {"rev-vdW-DF2_zero_point_change_to_the_top_eV": -0.09, "rev-vdW-DF2_prefactor_over_the_top_at_300_°C_per_s": "9.0e+11", "log10_rate_constant_per_s": {"rev-vdW-DF2": [-1.1, 1.2, 2.9], "r²SCAN+rVV10": [-0.8, 1.5, 3.1], "optB88-vdW": [-2.1, 0.4, 2.2], "RPBE": [-3.1, -0.4, 1.4], "range": [2.3, 1.9, 1.7], "range_without_RPBE": [1.3, 1.1, 0.9]}}, "backward": {"rev-vdW-DF2_zero_point_change_to_the_top_eV": 0.07, "rev-vdW-DF2_prefactor_over_the_top_at_300_°C_per_s": "7.5e+12", "log10_rate_constant_per_s": {"rev-vdW-DF2": [4.0, 5.5, 6.6], "r²SCAN+rVV10": [2.6, 4.4, 5.6], "optB88-vdW": [4.2, 5.7, 6.8], "RPBE": [4.6, 6.1, 7.1], "range": [2.0, 1.7, 1.5], "range_without_RPBE": [1.6, 1.3, 1.2]}}}, "in_rev-vdW-DF2": {"apart": {"C2H5*": "C to 1 Rh", "CH2*": "C to 1 Al and 2 Rh", "CH3*": "C to 1 Al and 2 Rh"}, "along_the_path": {"before": {"eV_against_the_top_on_the_structures_mesh": -1.37, "parting_C1–C4_Å": 1.53, "bonded": "C to 1 Rh"}, "top": {"eV_against_the_top_on_the_structures_mesh": 0.0, "parting_C1–C4_Å": 2.04, "bonded": "C to 1 Al and 2 Rh; C to 1 Rh"}, "after": {"eV_against_the_top_on_the_structures_mesh": -0.57, "parting_C1–C4_Å": 2.96, "bonded": "C to 1 Al and 2 Rh; C to 1 Rh"}}, "at_the_top": {"bonds_to_the_slab_Å": {"C1–Rh(s)": [2.13, 2.29], "C1–Al(s)": [2.22], "C4–Rh(s)": [2.29]}, "own_bonds_Å": {"C1–H2": 1.11, "C1–H3": 1.1, "C4–H5": 1.09, "C4–H6": 1.11, "C4–H7": 1.09}, "bader_charge_e": -0.53, "bader_charges_e": {"C1": -0.53, "H2": 0.0, "H3": 0.07, "C4": -0.15, "H5": 0.02, "H6": 0.03, "H7": 0.03}, "work_function_eV": {"clean": 5.05, "with_it": 4.55}, "d_band_centre_of_the_bonded_atoms_when_clean_eV": -1.61, "largest_move_of_a_slab_atom_Å": 0.26, "wavenumbers_cm-1": "487i 96 175 206 245 330 459 565 707 819 892 999 1173 1360 1380 1404 2833 2836 3002 3013 3078", "structure_Å": "C1 0.00 0.00 1.51; H2 -0.82 0.54 2.03; H3 0.86 0.11 2.18; C4 -0.48 -1.80 2.33; H5 0.46 -1.95 2.87; H6 -0.91 -2.80 2.08; H7 -1.23 -1.30 2.95; Al(s) -1.24 0.97 -0.05; Rh(s) 1.38 0.82 -0.12; Rh(s) -0.28 -1.53 0.06"}}, "run_times": ["a search for a fragment's poses with the learned potential PET-MAD (71 atoms): 97 s on 16 vCPUs (AMD EPYC).", "a search for a step's saddles with the learned potential PET-MAD (71 atoms): 640 s on 16 vCPUs (AMD EPYC).", "rev-vdW-DF2 search for a saddle and its ends in our DFT code, with the learned potential PET-MAD choosing the steps (71 atoms): 460 s on 16 vCPUs (Intel Xeon).", "rev-vdW-DF2 relaxation of a slab in our DFT code (64 atoms): 21 s on 16 vCPUs (AMD EPYC).", "rev-vdW-DF2 single point on a slab in our DFT code, with a search for lower electronic states, 3 runs (64 to 71 atoms): 12 to 139 s each on 16 vCPUs (AMD EPYC).", "r²SCAN+rVV10 single point on a slab in our DFT code, with a search for lower electronic states, 2 runs (64 to 71 atoms): 55 to 76 s each on 16 vCPUs (AMD EPYC).", "optB88-vdW single point on a slab in our DFT code, with a search for lower electronic states, 2 runs (64 to 71 atoms): 19 to 105 s each on 16 vCPUs (AMD EPYC, Intel Xeon).", "RPBE single point on a slab in our DFT code, with a search for lower electronic states, 2 runs (64 to 71 atoms): 16 to 26 s each on 16 vCPUs (AMD EPYC).", "searches for saddles and their ends with a learned potential, and not DFT (71 atoms): 18 s on one shared H100.", "rev-vdW-DF2 force constants of an adsorbate by finite differences in our DFT code, 2 runs (71 atoms): 231 to 302 s each on 16 vCPUs (AMD EPYC, Intel Xeon)."]}